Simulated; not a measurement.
{"property": "migration barrier of a dopant or an impurity", "host": "BeO", "host_structure": "wurtzite", "guest": "Co", "defect": "interstitial Co", "charge": 1, "unpaired_electrons": 2, "choice_of_charge": "A rough first look in r²SCAN tried the charges +3, +2, +1 and 0. This one was taken as the lowest of those over part of the gap. It needn't be the stable one at a given Fermi level.", "definition": "The highest point of the lowest path that was found on which the guest can travel without end in at least one direction, counted from the defect's lowest form (a form is a relaxed local minimum), at a fixed charge and spin. As for diffusion in equilibrium, the path needn't pass through that form, though a guest that starts there has to get out of it first. The guest may take a host atom's site while that atom stays beside it (within 3.3 Å for the lowest form, unless the path has a lower one, and about 4.6 Å on the way, or 0.3 Å more in the larger cell). It leaves out the energy to form the defect, and any trapping at others.", "method": "Plane-wave PAW DFT in our DFT code, on the host's r²SCAN lattice, with the supercell fixed and all atoms free. Forms were relaxed from many starts and joined by climbing-image elastic bands, in r²SCAN at 420 eV, in 144 sites with one mean-value k-point. The search then went on from its low forms and hops in 432 sites with the Γ point. In all it took 83 relaxations and 76 bands in r²SCAN. r²SCAN's barrier is from single points on the deciding structures, at 520 eV with one mean-value k-point. HSE06's adds to each of those the change from r²SCAN to HSE06 in the 144-site cell, where both relaxed the forms and the bands. HSE06 had no search of its own. The number of unpaired electrons was held, and a path on which it changes could be lower. A charged cell has a uniform background, and no correction, which would nearly cancel in a barrier. There is no zero-point, thermal, spin–orbit or added dispersion term.", "known_errors": "Against measured barriers of interstitials, r²SCAN missed 13 in covalent semiconductors, mostly silicon, by 0.11 eV on average (at worst 0.75 too low); 5 of H, Li and He in TiO₂, SnO₂ and In₂O₃ by 0.42 eV on average (at worst 1.15 too low); and 10 loosely measured ones, most in nitrides, by 0.43 eV on average (at worst 1.15 too low). HSE06 did about as well. None was of a halogen or in HfO₂, ZrO₂ or Al₂O₃, and a measured barrier can include trapping or be along a harder direction. The search can miss a lower form or path. A second one, with other random starts and twice the effort, moved 3 of 97 barriers by over 0.1 eV. VASP, on the same structures, came within 0.02 eV of 18 r²SCAN barriers of closed-shell defects in hosts with a gap, on average, and 0.11 at worst.", "migration_barrier_eV": {"r2SCAN": 0.98, "HSE06": 0.94}, "r2SCAN_barrier_is_for_travel": "within the (0 0 1) plane", "directions": {"about": "These are r²SCAN's as relaxed, and those by extent count from form A. Directions and planes are in the conventional cell, and stand for their equivalents, which together may span more dimensions than one path does. All but the lowest had a lighter search, and so are upper bounds.", "r2SCAN_barriers_by_extent_of_travel_eV": {"within the (0 0 1) plane": 0.98, "in all three dimensions": 1.4}}, "path": {"about": "Structures and energies here are r²SCAN's as relaxed, before the final single points, and energies count from form A. A letter stands for all of a form's copies by symmetry, and a hop may be taken either way. Up to five of the lowest forms are listed, with those on the path. Other atoms than those named may lie well off their sites.", "forms": {"A": {"r2SCAN_energy_eV": 0.0, "is": "Co between the sites. Nearest to the guest are 6 O at 1.90 to 2.19 Å, 3 Be at 2.01 Å and 2 Be at 2.27 Å."}, "B": {"r2SCAN_energy_eV": 0.39, "is": "Co on a site of Be, with a displaced Be atom 2.0 Å from it. Nearest to the guest are 4 O at 1.91 to 2.04 Å and 1 Be at 1.99 Å."}, "C": {"r2SCAN_energy_eV": 0.71, "is": "Co on a site of Be, with a displaced Be atom 2.0 Å from it. Nearest to the guest are 4 O at 1.92 to 1.97 Å and 1 Be at 2.05 Å."}, "D": {"r2SCAN_energy_eV": 0.86, "is": "Co 0.4 Å from a site of Be, with a displaced Be atom 2.0 Å from it. Nearest to the guest are 2 O at 1.83 to 1.87 Å, 1 Be at 1.97 Å and 2 O at 2.10 Å."}, "E": {"r2SCAN_energy_eV": 0.88, "is": "Co 0.7 Å from a site of Be, with a displaced Be atom 1.9 Å from it. Nearest to the guest are 2 O at 1.80 to 1.83 Å, 1 Be at 1.87 Å and 1 Be at 2.20 Å."}}, "hops": [{"hop": 1, "between": ["A", "E"], "largest_moves": "Co by 1.1 Å", "r2SCAN_energies_along_it_eV": [0.0, 0.31, 0.98, 0.95, 0.97, 0.88], "is_the_highest": true, "its_moments_or_occupations_change_on_the_way": true}, {"hop": 2, "between": ["A", "A"], "largest_moves": "Be by 0.8 Å, Be by 0.8 Å and Co by 0.5 Å", "r2SCAN_energies_along_it_eV": [0.0, 0.12, 0.14, 0.12, 0.0]}], "a_sequence_of_hops_that_repeats": [1, 1, 2], "at_the_highest_saddle": "Nearest to the guest are 3 O at 1.76 to 2.01 Å, 1 Be at 1.91 Å and 1 Be at 2.19 Å.", "in_HSE06": "Its value is from another path than this one, which comes close in r²SCAN."}, "r2SCAN_as_relaxed_by_sites_in_the_supercell_eV": {"144": 0.98, "432": 0.98, "144, for the larger cell's form and saddle": 0.97}, "structures": {"about": "The cells are the host's r²SCAN ones. The atoms are those within 4.5 Å of the guest, in Å from it, as r²SCAN relaxed them. The saddle needn't lie beside the lowest form.", "space_group": "P6_3mc (186)", "conventional_cell_ang": [[2.69, 0.0, 0.0], [-1.345, 2.33, 0.0], [0.0, 0.0, 4.37]], "supercell_ang": [[0.0, 13.979, 0.0], [-12.106, 6.99, 0.0], [0.0, 0.0, 17.479]], "lowest_form": ["Co 0.00 0.00 0.00", "O 0.00 1.33 1.37", "O -1.45 0.49 -1.28", "O 1.45 0.49 -1.28", "Be 0.00 1.37 -1.47", "Be -1.48 -1.18 -0.68", "Be 1.48 -1.18 -0.68", "O -1.38 -1.08 1.05", "O 1.38 -1.08 1.05", "O 0.00 -1.85 -1.18", "Be -1.39 0.57 1.70", "Be 1.39 0.57 1.70", "Be 0.00 -1.88 1.62", "Be -2.73 1.29 -0.62", "Be 2.73 1.29 -0.62", "O 0.00 2.90 -1.24", "O -2.69 1.28 1.04", "O 2.69 1.28 1.04", "Be -1.45 0.45 -2.91", "Be 1.45 0.45 -2.91", "Be 0.00 2.87 1.62", "Be 0.00 -1.86 -2.85", "Be 0.00 -3.42 -0.61", "O 0.00 1.28 -3.24", "O -2.76 -1.88 -1.18", "O 2.76 -1.88 -1.18", "O 0.00 -3.39 1.03", "O -1.38 0.49 3.30", "O 1.38 0.49 3.30", "Be -2.73 -1.85 1.59", "Be 2.73 -1.85 1.59", "O 0.00 -1.83 3.23", "O -1.36 -1.09 -3.37", "O 1.36 -1.09 -3.37", "Be -1.35 3.61 -0.61", "Be 1.35 3.61 -0.61", "O -1.34 3.61 1.03", "O 1.34 3.61 1.03", "Be 0.00 1.29 3.78", "O -2.69 2.83 -1.16", "O 2.69 2.83 -1.16", "Be 0.00 2.97 -2.89", "Be -1.36 -1.07 3.79", "Be 1.36 -1.07 3.79", "Be -2.69 2.84 1.58", "Be 2.69 2.84 1.58", "O -4.05 0.49 -1.16", "O 4.05 0.49 -1.16", "Be -4.08 -1.06 -0.62", "Be 4.08 -1.06 -0.62", "O -4.05 -1.06 1.03", "O 4.05 -1.06 1.03", "Be -2.73 -1.87 -2.84", "Be 2.73 -1.87 -2.84", "O 0.00 2.87 3.28", "Be -4.05 0.50 1.58", "Be 4.05 0.50 1.58", "Be -2.72 -3.43 -0.62", "Be 2.72 -3.43 -0.62", "O -2.70 -3.40 1.03", "O 2.70 -3.40 1.03"], "highest_saddle": ["Co 0.00 0.00 0.00", "O -0.56 -0.46 1.61", "Be -0.60 -0.46 -1.76", "O -0.52 1.25 -1.38", "O 0.89 -1.21 -1.34", "Be -0.57 1.21 1.74", "O 0.82 1.89 0.99", "Be 0.89 1.99 -0.72", "Be 0.89 -1.26 1.72", "Be 2.24 -0.40 -0.66", "O 2.20 -0.43 1.03", "O -1.89 -1.22 -1.32", "Be -1.86 1.94 -0.66", "O 2.20 1.16 -1.22", "Be -1.92 -1.23 1.68", "O -1.85 1.92 1.02", "Be 2.20 1.13 1.56", "Be 0.84 -2.75 -0.65", "O 0.84 -2.73 1.01", "Be -3.20 -0.41 -0.65", "Be -0.50 1.31 -3.00", "O -3.19 -0.42 1.01", "Be 0.98 -1.25 -2.97", "Be -1.85 -2.75 -0.65", "O -0.52 -0.41 -3.34", "O -1.86 -2.73 1.00", "O -0.51 1.22 3.32", "O -3.19 1.14 -1.20", "O 0.90 -1.23 3.32", "Be -3.20 1.14 1.56", "O -0.50 -3.51 -1.19", "Be -0.52 -0.42 3.73", "O 0.85 3.51 -1.20", "Be 2.21 1.16 -2.87", "Be -2.03 -1.29 -2.97", "Be -0.51 -3.51 1.55", "Be 0.84 3.48 1.54", "O 3.55 -1.18 -1.19", "O -1.93 -1.24 3.32", "O 2.18 1.14 3.20", "O 0.87 1.95 -3.43", "Be 3.56 -1.20 1.56", "Be 3.55 1.93 -0.65", "O 2.22 -0.40 -3.42", "O -1.86 3.48 -1.19", "O 3.53 1.91 1.00", "Be -1.86 3.49 1.55", "O 2.19 -3.51 -1.19", "Be 0.85 1.94 3.78", "Be -0.51 4.27 -0.65", "O -1.88 1.95 -3.43", "O -0.50 4.25 1.00", "Be 2.22 -0.41 3.78", "Be 2.19 -3.53 1.55", "Be -3.21 1.16 -2.85", "O 0.85 -2.77 -3.41"]}, "warnings_in_any_run_including_those_set_aside": {"cutoff_below_recommended": "The cutoff of 420 eV is below the recommended 500 eV.", "changed_orbitals": "An atom's p, d or f electrons moved to other orbitals or atoms between two SCF runs.", "neb_electronic_states": "The barrier may be based on energies from two different electronic states.", "neb_end_point": "The last end point is at least 0.593 eV higher than another geometry on the same side of the energy maximum, so the barrier from this end point is underestimated."}, "run_times": ["a first look at one charge, with several r²SCAN relaxations side by side, in our DFT code (145 atoms): 560 s on 16 vCPUs (Intel Xeon).", "a stretch of the search, which is many r²SCAN relaxations and elastic bands, in our DFT code, 6 runs (145 to 433 atoms): 4,020 to 8,631 s each on 16 vCPUs (AMD EPYC).", "r²SCAN single point, in our DFT code, 4 runs (145 atoms): 13 to 31 s each on 16 vCPUs (AMD EPYC).", "r²SCAN single point, at the higher cutoff and on the finer mesh, in our DFT code, 4 runs (433 atoms): 168 to 254 s each on 16 vCPUs (AMD EPYC).", "relaxations in r²SCAN and then in HSE06, in our DFT code (145 atoms): 200 s on 16 vCPUs (AMD EPYC).", "elastic bands in r²SCAN and then in HSE06, with their ends' relaxations, in our DFT code, 3 runs (145 atoms): 1,024 to 2,146 s each on 16 vCPUs (AMD EPYC).", "HSE06 single point, in our DFT code (145 atoms): 183 s on 16 vCPUs (AMD EPYC)."]}